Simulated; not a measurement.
{"property": "core-level binding energies and their shifts (XPS)", "surface": "bare anatase TiO₂(101)", "species": "SiH2I2 (diiodosilane), adsorbed whole. 2 of its I are each bonded to 1 Ti of the surface.", "structure_from": "r²SCAN+rVV10 in our DFT code relaxed it, after a search with a learned potential. It's the lowest structure found in which the adsorbate stays whole, but the search also met a lower product of a reaction. In that functional it lies at -0.89 eV from the clean slab and the free adsorbate.", "series": ["Core levels after adsorption of the disubstituted silanes, SiH2X2, on bare anatase TiO₂(101), changing the group X", "Core levels after adsorption of SiH2I2 on bare oxides, changing the oxide"], "slab": "The slab was cut from the bulk crystal, with 4 corrugated layers, of which the lowest is held. Its back is bare and relaxed. Here its cell has 96 O, 48 Ti, Si, 2 H and 2 I in all, on 1.16 nm², which makes 0.86 of the added species per nm².", "definition": "A binding energy is the energy that takes one electron out of that atom's core shell, with the other electrons relaxed and the nuclei held, as in the main line of an X-ray photoelectron spectrum (XPS). It counts from the clean face's vacuum level, with the substrate's own lines held where they are on the clean face, as spectra are aligned in practice. A measured spectrum counts from the sample's Fermi level, and so lies several eV lower, so it's the distances between the lines here, the substrate's included, that compare with one. A shift is this line less the other, so that a positive one is a higher binding energy. Its initial-state part is the change in the depth of the shell's Kohn–Sham level without a hole, and its final-state part is the rest, which is negative where the hole is better screened. Satellites, multiplets and vibrations are left out.", "method": "Plane-wave PAW DFT in VASP 6.6.1, in r²SCAN, HSE06 and PBEsol, all on that one structure, with a cutoff of 450 eV, real-space projectors, Gaussian smearing of 0.05 eV, the Γ point, and the Coulomb kernel cut off across the vacuum. The PAW files are O, Ti_sv, Si_GW, H and I. Each energy is the difference of two self-consistent total energies, with and without the hole (ΔSCF). The hole is spherical and has no spin, and the rest of the core is frozen. The runs have no spin. The electron leaves the slab. Our own classical correction turns the thin slab, with a hole in every cell, into a thick solid with one hole. It treats the hole as a charge in a layered dielectric (after Komsa and Pasquarello, Phys. Rev. Lett. 110, 095505, 2013), whose permittivity is the slab's own answer to a field in r²SCAN. With a hole the bands' fillings are held, with few or no empty bands, so VASP's warnings of too few bands and of their order are expected. The energy is minimised until a step gains under 3 meV, or for at most 16 steps (twice, if those still gain over 30), in PBEsol from the ground state's orbitals, and then in each other functional from the last one's. That aims at the state which grows out of the ground state, though where the hole pulls an empty level down, electrons can drift into it. Charges are Bader's, from critic2, and count the hole's own. They're only a rough guide to a shift, since a hole makes its atom's basin swell, and the border between two atoms of one element moves easily. So a species' gain of Bader electrons overstates what the hole draws from the slab, most of all where its atom is bonded to the surface. A bond here is a distance within about 0.4 Å of the sum of two covalent radii.", "scale": "The calculation gives only differences, so each functional is made to match one measured line of each element, which no shift depends on: Si 2p3/2 at 107.1 eV in SiH4 gas (our estimate from the 107.3 eV that Ozaki et al., 2016 give for Si 2p, which we take for the doublet's centre); I 3d5/2 at 627.56 eV in HI gas (as given by Beach, 1985); Ti 2p3/2 at 453.8 eV from the Fermi level in titanium (as given by the X-Ray Data Booklet), with HSE06 made to match r²SCAN on TiCl4 gas instead; O 1s at 539.9 eV in H2O gas (as given by Ozaki et al., 2016). ", "known_errors": "Our lab check was on OH, water and small molecules on oxides, half of them on TiO₂. r²SCAN missed 14 measured shifts between two lines of one element in one sample by 0.30 eV on average, or 11% of their mean size (HSE06 by 0.31 eV and PBEsol by 0.29 eV), and by 1.1 at most, and had the right sign in 14 of the 14 of 0.2 eV or more. It missed 4 distances between lines of unlike elements by 0.34 eV on average, or 0.16% (HSE06 by 0.26 eV and PBEsol by 0.53 eV), and by 0.5 at most. That met our own marks. It had no case like this one, with such a species on this sort of substrate, so these values' errors may be larger. A transition metal's own line in a compound is less sure: r²SCAN missed 6 measured shifts of Ti, Cr, Fe and Co between gases by 0.45 eV on average, or 18% (HSE06 by 0.30 eV). The scale of Ti is set in a metallic crystal, and carries over to other materials less well. On such scales r²SCAN's binding energies of gases were off from measurements by -0.1 to +0.1 eV for Sn, -1.2 to -0.3 eV for Ti, -1.1 to -0.3 eV for Cr, +0.3 to +0.4 eV for Fe and +0.2 to +0.9 eV for Co (at most 0.3%), and no other element was tested. A distance between such a line and another element's has that error too, and shifts between like compounds should be surer. On the molecules by which we chose the PAW files, r²SCAN's shifts differed on average from those of all-electron PySCF, whose whole core relaxes, by 0.18 eV for Si (7%; 6 molecules; 0.11 eV in the final-state part alone), 0.05 eV for I (1%; 3 molecules; 0.32 eV in the final-state part alone), 0.09 eV for Ti (3%; 3 molecules; 0.10 eV in the final-state part alone) and 0.03 eV for O (2%; 8 molecules; 0.05 eV in the final-state part alone). In tests on a few insulators and semiconductors, a line moved by 0.03 eV on average and 0.16 at most with the holes twice as far apart, at the same coverage (21 holes, in PBEsol); by 0.03 eV on average and 0.10 at most with a thicker slab (9 holes, in PBEsol); by 0.01 eV on average and 0.08 at most with a finer k-mesh (15 holes, in PBEsol); by 0.03 eV on average and 0.13 at most with a cutoff of 600 eV and exact projectors (9 holes, in r²SCAN). Between our thin slabs of one compound, the distance of the substrate's own lines from each other varies by up to about 0.4 eV (0.7 in SrTiO₃). No shift of a surface species from a free molecule was checked against measurements, and such a one also has the error of the face's vacuum level. The lines are for this coverage, and include the field of the species in the other cells. In three PBEsol tests outside metals, a quarter of the coverage moved a line by 0.14 to 0.37 eV, or 14 to 27% of the species' change to the vacuum level. A line also depends on its structure: bonds 0.02 Å shorter moved one molecule's Hf 4f by 0.22 eV.", "substrate": {"about": "Its own lines are of a hole on one atom near the clean slab's middle, which is only 6 Å under its outermost atoms, moved by their initial-state shifts to the mean of that element's atoms there.", "binding_energy_eV": {"Ti 2p3/2": {"r²SCAN": 463.4, "HSE06": 463.7, "PBEsol": 462.98}, "O 1s": {"r²SCAN": 535.58, "HSE06": 535.64, "PBEsol": 535.67}}, "electronic_permittivity_in_the_slab's_middle_in_r²SCAN": 5.3, "change_of_the_vacuum_level_from_the_clean_face's_in_r²SCAN_eV": -0.6}, "lines": [{"line": "Si 2p3/2", "atom": "Si1", "which_is": "Si in SiH2I2, bonded to 2 H and 2 I", "atoms_like_it_with_itself": 1, "bond_lengths_ang": {"H": [1.47, 1.48], "I": [2.45, 2.45]}, "height_over_the_clean_face's_outermost_heavy_atom_ang": 2.8, "binding_energy_eV": {"r²SCAN": 107.52, "HSE06": 107.62, "PBEsol": 107.4}, "shifts": [{"from": "free SiH2I2's Si bonded to 2 H and 2 I", "eV": {"r²SCAN": -0.5, "HSE06": -0.45, "PBEsol": -0.56}, "initial-state_part_in_r²SCAN_eV": 0.59, "final-state_part_in_r²SCAN_eV": -1.09}], "in_r²SCAN": {"bader_charge_without_and_with_the_hole_e": [2.35, 1.01], "species'_gain_of_bader_electrons_with_the_hole": 0.12, "correction_for_the_hole's_images_already_included_eV": 3.7}}, {"line": "I 3d5/2", "atom": "I2", "which_is": "I in SiH2I2, bonded to Si, and to Ti of the surface", "atoms_like_it_with_itself": 2, "bond_lengths_ang": {"Si": [2.45], "surface Ti": [3.28]}, "height_over_the_clean_face's_outermost_heavy_atom_ang": 2.2, "binding_energy_eV": {"r²SCAN": 626.21, "HSE06": 626.26, "PBEsol": 626.16}, "shifts": [{"from": "free SiH2I2's I bonded to Si", "eV": {"r²SCAN": -0.43, "HSE06": -0.39, "PBEsol": -0.49}, "initial-state_part_in_r²SCAN_eV": 0.78, "final-state_part_in_r²SCAN_eV": -1.21}], "in_r²SCAN": {"bader_charge_without_and_with_the_hole_e": [-0.51, 0.12], "species'_gain_of_bader_electrons_with_the_hole": 0.12, "correction_for_the_hole's_images_already_included_eV": 3.65}}, {"line": "Ti 2p3/2", "atom": "Ti3", "which_is": "surface Ti bonded to 5 O, and to I of the species", "atoms_like_it_with_itself": 2, "bond_lengths_ang": {"O": [1.79, 1.83, 1.96, 1.96, 2.03], "species I": [3.28]}, "height_over_the_clean_face's_outermost_heavy_atom_ang": -0.8, "binding_energy_eV": {"r²SCAN": 463.25, "HSE06": 463.49, "PBEsol": 462.84}, "shifts": [{"from": "the substrate's own line", "eV": {"r²SCAN": -0.15, "HSE06": -0.21, "PBEsol": -0.14}, "initial-state_part_in_r²SCAN_eV": -0.32, "final-state_part_in_r²SCAN_eV": 0.17}], "in_r²SCAN": {"bader_charge_without_and_with_the_hole_e": [2.25, 2.05], "correction_for_the_hole's_images_already_included_eV": 3.2}}], "agreement_of_the_functionals": {"shifts_whose_sign_they_agree_on": 3, "shifts_whose_sign_they_disagree_on": 0, "their_mean_span": "0.09 eV, or 26% of the shifts' mean size"}, "clean_face's_top_atoms'_binding_energies_in_r²SCAN_eV": ["Ti bonded to 5 O, 0.9 Å deep: 463.26", "Ti bonded to 6 O, 1.4 Å deep: 463.46"], "structure": {"about": "In Å, with z along the outward normal. The atoms with lines are numbered, and the rest of the species and the slab's nearest atoms follow.", "cell_ang": [[11.325, 0.0, 0.0], [0.0, 10.247, 0.0], [0.0, 0.0, 28.0]], "atoms": ["Si1 0.00 0.00 0.00", "I2 2.01 -1.26 -0.62", "Ti3 1.90 0.00 -3.64", "H 0.00 0.16 1.47", "H 0.00 1.27 -0.74", "I -2.01 -1.26 -0.62", "O 1.90 0.96 -5.16", "O 1.88 1.63 -2.79", "O 0.00 -0.48 -3.48", "O 3.79 -0.49 -3.49", "O 1.89 -1.93 -4.25", "O -1.88 1.63 -2.79", "Ti 1.89 2.79 -4.21", "Ti 0.00 -2.32 -4.25", "Ti 3.78 -2.33 -4.25", "Ti -1.89 0.00 -3.64", "O -3.79 -0.49 -3.49"]}, "run_times": ["the ground state of a slab in VASP, in PBEsol and then r²SCAN and then HSE06, with its answer to a field (149 atoms): 5,177 s on 16 vCPUs (AMD EPYC).", "a core hole of a slab in VASP, in PBEsol and then r²SCAN and then HSE06, 3 runs (149 atoms): 2,220 to 5,177 s each on 16 vCPUs (AMD EPYC, Intel Xeon)."]}